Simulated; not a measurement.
{"formula": "SrBeF4", "space_group": "P2_1/c", "property": "spin–orbit splittings at the band edges", "method": {"name": "r²SCAN with spin–orbit coupling", "program": "dft", "known_error": "In our tests on 11 semiconductors with no atom heavier than tellurium, r²SCAN's split-off energies were typically 5% under the measured ones (in Carrier and Wei, arXiv:cond-mat/0403409), while its gaps are usually too narrow, and its spin splittings have had only one test against measurement (Sakano et al., arXiv:1205.3005)."}, "notes": ["The bands, and so the gap, were made self-consistent with spin–orbit coupling, with no atom moved.", "The crystal has an inversion, which with time reversal keeps every level twofold, so no band's spins are split.", "The remaining notes are on the crystal's structure and ground state.", "The gap of a halide in r²SCAN is typically 25 to 35% too narrow, by our tests."], "structure": {"cell": {"a": 5.315, "b": 8.209, "c": 8.572, "beta": 127.76}, "sites": [["Sr", "4e", 0.0357, 0.1907, 0.3334], ["Be", "4e", 0.4318, 0.5475, 0.6835], ["F", "4e", 0.2064, 0.0889, 0.6794], ["F", "4e", 0.2395, 0.6811, 0.528], ["F", "4e", 0.3036, 0.5464, 0.8047], ["F", "4e", 0.4105, 0.1221, 0.1009]], "relaxed_in": "r²SCAN", "starting_structure": "a calculated one from the Materials Project"}, "values": {"r²SCAN_gap_without_the_coupling_eV": 8.62, "r²SCAN_gap_with_the_coupling_eV": 8.62, "valence_top_at": "Γ", "conduction_bottom_at": "Γ", "valence_spin_splitting_meV": 0, "valence_spin_splitting_coefficient_α_eV_Å": 0, "conduction_spin_splitting_meV": 0, "conduction_spin_splitting_coefficient_α_eV_Å": 0}, "ground_state": {"method": "r²SCAN", "program": "dft", "energy_above_hull_meV_per_atom": 7, "magnetic_order": "none"}, "notes_on_the_results": {"notes": ["Without the coupling, neither edge is a threefold level that lies clear of the other bands, so no split-off energy is given.", "The remaining notes are on the crystal's structure and ground state.", "The crystal lies 7 meV per atom above another structure of this formula, one built by analogy with a form of SrBeH₄, in space group P2_1/c too but with its atoms arranged differently."]}, "run_times": {"this_property": ["r²SCAN+SOC single point with band energies (24 atoms, 36 k-points, with a search for the band edges over many further k-points): 18 s on 16 vCPUs (AMD EPYC)."]}}